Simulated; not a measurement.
{"material": "Hf0.5Zr0.5O2 with La on 6.25% of the cation sites and H on 3.12% of the anion sites, stress-free", "series": ["Hf0.5Zr0.5O2 with 2 La on cation sites and 2 X on anion sites, in a cell of 32 formula units, stress-free: the element X changes", "Hf0.5Zr0.5O2 with 2 X on cation sites and 2 H on anion sites, in a cell of 32 formula units, stress-free: the element X changes", "Hf0.5Zr0.5O2 with n La on cation sites and n H on anion sites, in a cell of 32 formula units, stress-free: the number n changes", "Fluorite oxides with 2 La on cation sites and 2 H on anion sites, in a cell of 32 formula units, stress-free: the host changes"], "method": "Plane-wave PAW DFT in our DFT code, with static nuclei, in a neutral periodic cell of 32 formula units, Hf15Zr15La2O62H2. Structures were searched with the learned potential PET-MAD, which also proposed the steps, and relaxed on r²SCAN+rVV10's forces at the k-point (¼, ¼, ¼). Values in r²SCAN, PBEsol and LDA are each relaxed again in that functional, on its own lattice, and HSE06's are single points on the r²SCAN+rVV10 structures. Energies, gaps and charges are taken on four k-points that include Γ, after a search for lower electronic states, which also tries spin in the main method, and in the others if the gap is narrow. A gap is between the last filled and the first empty level there, a defect's included. The smooth cutoff is centred at 570 eV, or 510 eV in HSE06. The cell's edges are free and its angles held. The polar phase's long axis is a, its polar and spacer layers alternate along b, and its polar axis is c. Space groups are those of the pure oxides. The starting state was tested for a plateau by relaxing its atoms further, towards 0.001 eV/Å, and then its cell if they moved, and any fall of over 0.5 meV per formula unit was kept. The reversed states and any minimum on a route weren't tested so. The cations are in one fixed quasi-random arrangement. Coordinations are Hoppe's effective ones, with their weighted bond lengths. The dopants' and vacancies' sites aren't searched again in the reversed state, so it can differ in energy. Uniform reversal is a climbing elastic band on which the rows of anions along c are held in step, as is the ions' net shift along a and b. The atoms are otherwise free. A barrier is its top over the starting state. That top wasn't tested for a second unstable direction, so a lower way may lie beside it. The polarisation is half the charge that a reversal moves along c, by Berry phases. Those phases, and the images' and the reversed state's energies, are at (¼, ¼, ¼). The steepest slope is the field along c at which the band's own path would run downhill throughout. Nothing is relaxed in a field, so it only estimates the intrinsic coercive field. Real films switch by nuclei and moving walls, at lower fields. The free path holds no atoms, and its barrier depends on the cell's size. It was searched with PET-MAD, on which its way between the saddles rests. The other methods have only the saddle that is highest in the main one.", "known_errors": ["The checks against measurements give mean differences, for r²SCAN+rVV10 unless another method is named. Our marks were set beforehand. A value's is in brackets, and changes between compositions or stresses have to be within 50% of their size, with 80% going the right way.", "The polarisation by the tetragonal route, against spontaneous ones inferred from Y-doped HfO2 films: 12% off on 3 values (mark 20%). This met our marks.", "That polarisation, against √3 times the remanent one of (111) HfO2 films with Ce, Y or Zr: 2.1 times as large on 5 values (mark 20%); the changes are 46% off; 2 of 2 go the right way. This missed our marks. A remanent value counts only the part of a film that is polar and switches.", "The steepest slope of a uniform reversal's energy against its polarisation, on the route where it's least, against the coercive fields along c of (111) HfO2 films with Ce, Y or Zr: 7.7 times as large on 5 values (mark 50%). This missed our marks. Films switch by nuclei and moving walls.", "Barriers have no measured values. Other dopants weren't checked, nor the effects of vacancies or strain.", "VASP's r²SCAN+rVV10 differs by 4% on 22 barriers (of 74 meV per formula unit on average).", "In undoped crystals, on 24 barriers (of 106 meV per formula unit on average), the differences from the RPA are 5% for r²SCAN+rVV10, 7% for r²SCAN, 5% for PBEsol, 9% for LDA and 12% for HSE06.", "The free path is searched twice, the second time harder, and the lower sound one is kept. ", "Our DFT code warns that the Berry phases' mesh is coarse, but 2×2×4 k-points changed 15 polarisations by 0.3% at most.", "Another quasi-random arrangement of the dopants changed 48 uniform barriers by 11% on average, and 37 meV per formula unit at most."], "doubts": ["Some of these results are doubtful; see the notes after them."], "starting_state": {"r²SCAN+rVV10": {"a_b_c_A": [5.275, 5.07, 5.099], "volume_per_cation_site_A3": 34.1, "by_element": {"La": {"coordination": 7.0, "bond_A": 2.371, "bader_charge_e": 2.12}, "Hf": {"coordination": 6.8, "bond_A": 2.132, "bader_charge_e": 2.72}, "Zr": {"coordination": 6.7, "bond_A": 2.143, "bader_charge_e": 2.68}, "O": {"coordination": 3.3, "bond_A": 2.143, "bader_charge_e": -1.35}, "H": {"coordination": 2.9, "bond_A": 2.1, "bader_charge_e": -0.63}}, "mean_anion_shifts_from_fluorite_A": {"tetragonal_along_a": 0.352, "polar_along_c": 0.281, "antipolar_along_c": 0.281}}, "gap_eV": {"r²SCAN+rVV10": 4.46, "HSE06": 5.54}}, "uniform_reversal": {"by the tetragonal structure": {"motion": "The threefold oxygens go back through their fluorite sites, and the same layers end polar.", "barrier_meV_per_formula_unit": {"r²SCAN+rVV10": 65.7, "r²SCAN": 64.2, "PBEsol": 60.3, "LDA": 62.0, "HSE06": 61.2}, "polarisation_uC_per_cm2": {"r²SCAN+rVV10": 48.2, "r²SCAN": 46.4, "PBEsol": 48.5, "LDA": 50.3}, "steepest_slope_as_a_field_there_and_back_MV_per_cm": {"r²SCAN+rVV10": [13.4, 8.3], "r²SCAN": [13.1, 7.9], "PBEsol": [13.0, 7.9], "LDA": [12.3, 8.5]}, "reversed_state's_energy_meV_per_formula_unit": {"r²SCAN+rVV10": 39.3, "r²SCAN": 37.6, "PBEsol": 36.0, "LDA": 37.4}, "r²SCAN+rVV10": {"tetragonal_minimum": "yes", "anions'_mean_travel_against_the_cations_A": 0.544, "effective_charge_of_an_anion_over_that_travel_e": -1.89, "images": {"charge_switched_uC_per_cm2": [0.0, 7.5, 15.2, 24.6, 38.1, 45.1, 55.1, 64.2, 72.8, 78.7, 84.8, 90.7, 96.4], "energy_meV_per_formula_unit": [0.0, 8.6, 29.2, 51.9, 62.7, 61.3, 58.5, 61.9, 65.6, 62.8, 53.6, 43.7, 39.3], "largest_force_left_eV_per_A": 0.08}}, "top": {"r²SCAN+rVV10": {"a_b_c_A": [5.246, 5.095, 5.124], "volume_per_cation_site_A3": 34.24, "by_element": {"La": {"coordination": 7.6, "bond_A": 2.38, "bader_charge_e": 2.12}, "Hf": {"coordination": 6.3, "bond_A": 2.122, "bader_charge_e": 2.72}, "Zr": {"coordination": 6.4, "bond_A": 2.14, "bader_charge_e": 2.69}, "O": {"coordination": 3.2, "bond_A": 2.14, "bader_charge_e": -1.36}, "H": {"coordination": 2.8, "bond_A": 2.123, "bader_charge_e": -0.63}}, "mean_anion_shifts_from_fluorite_A": {"tetragonal_along_a": 0.297, "polar_along_c": -0.125, "antipolar_along_c": -0.098}}, "gap_eV": {"r²SCAN+rVV10": 4.58, "HSE06": 5.63}}}, "with the layers changing roles": {"motion": "The spacer layers turn polar as the polar ones turn into spacers. Halfway is the Pbcn structure, or the tetragonal one where the antipolar shift vanishes.", "barrier_meV_per_formula_unit": {"r²SCAN+rVV10": 93.7, "r²SCAN": 71.5, "HSE06": 60.6}, "HSE06_along_the_band": {"about": "The r²SCAN+rVV10 top is image 7, where the start is 0. HSE06 was run on each inner image whose r²SCAN+rVV10 energy over the start is positive and exceeds 80% of HSE06's at that top, and its highest counts as its top. Its own path wasn't relaxed.", "energy_by_image_meV_per_formula_unit": {"2": 29.4, "3": 43.5, "4": 44.6, "5": 40.8, "6": 39.6, "7": 47.3, "8": 47.2, "9": 60.6, "10": 51.3, "11": 36.1}}, "another_way": "In r²SCAN+rVV10 this band keeps an antipolar shift halfway, as the Pbcn structure does. A second band to the same state, begun by the tetragonal structure, has a barrier of 76.0 meV per formula unit. So this route's other values aren't for the lowest way to that state.", "polarisation_uC_per_cm2": {"r²SCAN+rVV10": 50.2, "r²SCAN": 47.9, "PBEsol": 50.5, "LDA": 52.8}, "steepest_slope_as_a_field_there_and_back_MV_per_cm": {"r²SCAN+rVV10": [15.5, 9.9], "r²SCAN": [12.4, 7.8]}, "reversed_state's_energy_meV_per_formula_unit": {"r²SCAN+rVV10": 34.8, "r²SCAN": 33.4, "PBEsol": 32.2, "LDA": 35.2}, "no_field": "In PBEsol and LDA the band takes another way, or is too irregular for one.", "antipolar_shift_near_halfway_A": {"r²SCAN+rVV10": 0.31, "r²SCAN": 0.37, "PBEsol": 0.06, "LDA": 0.02}, "r²SCAN+rVV10": {"anions'_mean_travel_against_the_cations_A": 0.556, "effective_charge_of_an_anion_over_that_travel_e": -1.92, "images": {"charge_switched_uC_per_cm2": [0.0, 10.2, 21.0, 30.4, 37.5, 42.5, 47.2, 51.3, 51.3, 67.4, 79.0, 90.7, 100.5], "energy_meV_per_formula_unit": [0.0, 14.3, 48.6, 74.7, 86.1, 89.7, 91.3, 93.8, 93.8, 88.8, 69.1, 45.2, 34.8], "largest_force_left_eV_per_A": 0.07}}, "top": {"r²SCAN+rVV10": {"a_b_c_A": [5.557, 5.062, 5.169], "volume_per_cation_site_A3": 36.35, "by_element": {"La": {"coordination": 6.7, "bond_A": 2.376, "bader_charge_e": 2.15}, "Hf": {"coordination": 5.8, "bond_A": 2.081, "bader_charge_e": 2.72}, "Zr": {"coordination": 5.7, "bond_A": 2.094, "bader_charge_e": 2.69}, "O": {"coordination": 2.8, "bond_A": 2.094, "bader_charge_e": -1.36}, "H": {"coordination": 2.8, "bond_A": 2.126, "bader_charge_e": -0.63}}, "mean_anion_shifts_from_fluorite_A": {"tetragonal_along_a": 0.48, "polar_along_c": -0.001, "antipolar_along_c": 0.308}}, "gap_eV": {"r²SCAN+rVV10": 4.75, "HSE06": 5.84}}}, "across the cation planes": {"motion": "The threefold oxygens go on through a plane of cations, by the Pbcm structure. That moves charge the opposite way to the other two routes.", "barrier_meV_per_formula_unit": {"r²SCAN+rVV10": 140.0, "r²SCAN": 150.5, "PBEsol": 141.7, "LDA": 140.7, "HSE06": 167.5}, "polarisation_uC_per_cm2": {"r²SCAN+rVV10": 65.4, "r²SCAN": 66.9, "PBEsol": 65.8, "LDA": 65.5}, "steepest_slope_as_a_field_there_and_back_MV_per_cm": {"r²SCAN+rVV10": [15.3, 15.1], "r²SCAN": [16.1, 15.9], "PBEsol": [16.3, 16.1], "LDA": [16.4, 16.2]}, "reversed_state's_energy_meV_per_formula_unit": {"r²SCAN+rVV10": 1.3, "r²SCAN": 1.2, "PBEsol": 0.9, "LDA": 1.0}, "r²SCAN+rVV10": {"anions'_mean_travel_against_the_cations_A": 0.712, "effective_charge_of_an_anion_over_that_travel_e": -1.96, "images": {"charge_switched_uC_per_cm2": [0.0, 8.0, 18.9, 32.7, 48.5, 65.6, 82.8, 98.6, 112.2, 122.8, 130.9], "energy_meV_per_formula_unit": [0.0, 9.3, 38.7, 83.4, 123.8, 139.9, 123.3, 82.8, 39.5, 10.7, 1.3], "largest_force_left_eV_per_A": 0.06}}, "top": {"r²SCAN+rVV10": {"a_b_c_A": [5.299, 5.017, 5.03], "volume_per_cation_site_A3": 33.42, "by_element": {"La": {"coordination": 6.8, "bond_A": 2.376, "bader_charge_e": 2.12}, "Hf": {"coordination": 6.1, "bond_A": 2.108, "bader_charge_e": 2.71}, "Zr": {"coordination": 6.1, "bond_A": 2.129, "bader_charge_e": 2.67}, "O": {"coordination": 3.0, "bond_A": 2.114, "bader_charge_e": -1.35}, "H": {"coordination": 2.1, "bond_A": 2.084, "bader_charge_e": -0.62}}, "mean_anion_shifts_from_fluorite_A": {"tetragonal_along_a": 0.365, "polar_along_c": 0.629, "antipolar_along_c": 0.628}}, "gap_eV": {"r²SCAN+rVV10": 4.59, "HSE06": 5.58}}}}, "easiest_uniform_route": {"r²SCAN+rVV10": "by the tetragonal structure", "r²SCAN": "by the tetragonal structure", "HSE06": "with the layers changing roles or by the tetragonal structure (within 2 meV)", "note": "r²SCAN+rVV10 counts the second band with the layers changing roles. The other methods have only the first bands."}, "lowest_free_path_found": {"search": "PET-MAD relaxed 14 paths, towards 3 reversed states. The one that was kept, by its r²SCAN+rVV10 top, began as the route across the cation planes, taken by single rows of oxygen. It has 4 high summits in PET-MAD, of which r²SCAN+rVV10 refined 1. No path began from the second, lower band with the layers changing roles, which might have led to a lower one.", "barrier_meV_per_formula_unit": {"r²SCAN+rVV10": 39.8, "r²SCAN": 44.4, "PBEsol": 40.1, "LDA": 38.8, "HSE06": 49.8}, "PET-MAD": {"deepest_well_on_the_way_under_both_polar_states_meV_per_formula_unit": 7}, "r²SCAN+rVV10": {"barrier_eV_per_cell": 1.27, "barrier_over_the_lowest_uniform_one": 0.61, "rows_of_oxygen_at_the_top": {"under a fifth of the way": 0, "on their way": 3, "over four fifths of the way": 5}}, "top": {"r²SCAN+rVV10": {"a_b_c_A": [5.26, 5.045, 5.095], "volume_per_cation_site_A3": 33.8, "by_element": {"La": {"coordination": 6.9, "bond_A": 2.376, "bader_charge_e": 2.12}, "Hf": {"coordination": 6.7, "bond_A": 2.126, "bader_charge_e": 2.71}, "Zr": {"coordination": 6.6, "bond_A": 2.146, "bader_charge_e": 2.68}, "O": {"coordination": 3.3, "bond_A": 2.14, "bader_charge_e": -1.35}, "H": {"coordination": 2.9, "bond_A": 2.088, "bader_charge_e": -0.62}}, "mean_anion_shifts_from_fluorite_A": {"tetragonal_along_a": 0.32, "polar_along_c": 0.806, "antipolar_along_c": 0.802}}, "gap_eV": {"r²SCAN+rVV10": 4.32, "HSE06": 5.37}}}, "changes": {"from": "Hf0.5Zr0.5O2, stress-free", "the barrier to uniform reversal by the tetragonal structure, in meV per formula unit": {"r²SCAN+rVV10": 3.5, "r²SCAN": 3.1, "PBEsol": 1.1, "LDA": 5.1, "HSE06": 1.8, "methods_agree_on_the_sign": "too close to tell"}, "the barrier to uniform reversal with the layers changing roles, in meV per formula unit": {"r²SCAN+rVV10": -4.6, "r²SCAN": 1.4, "HSE06": 6.3, "methods_agree_on_the_sign": "no among these, but there is no value in PBEsol and LDA"}, "the barrier to uniform reversal across the cation planes, in meV per formula unit": {"r²SCAN+rVV10": -8.2, "r²SCAN": -11.3, "PBEsol": -10.7, "LDA": -7.6, "HSE06": -14.0, "methods_agree_on_the_sign": "yes"}, "the barrier on the lowest free path found, in meV per formula unit": {"r²SCAN+rVV10": -17.0, "r²SCAN": -17.0, "PBEsol": -16.2, "LDA": -17.1, "methods_agree_on_the_sign": "yes"}, "the polarisation that reverses by the tetragonal structure, in μC/cm²": {"r²SCAN+rVV10": -5.6, "r²SCAN": -5.6, "PBEsol": -6.0, "LDA": -6.4, "methods_agree_on_the_sign": "yes"}, "the polarisation that reverses across the cation planes, in μC/cm²": {"r²SCAN+rVV10": -1.9, "r²SCAN": -1.6, "PBEsol": -1.2, "LDA": -1.2, "methods_agree_on_the_sign": "yes"}}, "r²SCAN+rVV10_structure_at_the_top_by_the_tetragonal_structure": {"cell_A": [[10.492, 0.0, 0.0], [0.0, 10.19, 0.0], [0.0, 0.0, 10.248]], "fractional_positions": {"La": "0.9963 0.0034 0.0237; 0.2514 0.5013 0.2749", "Hf": "0.9982 0.0017 0.5261; 0.0019 0.2556 0.7749; 0.9973 0.4937 0.5221; 0.0016 0.7461 0.2759; 0.2471 0.2468 0.5291; 0.2403 0.7473 0.5309; 0.5108 0.2395 0.2849; 0.5110 0.2494 0.7761; 0.4945 0.5085 0.0217; 0.4903 0.5076 0.5330; 0.5107 0.7409 0.2829; 0.7555 0.0089 0.7689; 0.7333 0.2442 0.0321; 0.7455 0.2477 0.5271; 0.7337 0.7441 0.0335", "Zr": "0.0072 0.2453 0.2787; 0.9934 0.5072 0.0262; 0.0055 0.7392 0.7672; 0.2494 0.9988 0.2758; 0.2565 0.0041 0.7732; 0.2447 0.2448 0.0158; 0.2562 0.5054 0.7794; 0.2433 0.7524 0.0264; 0.4905 0.0077 0.0306; 0.4885 0.0017 0.5242; 0.5110 0.7532 0.7753; 0.7590 0.0042 0.2823; 0.7555 0.5000 0.2759; 0.7581 0.5053 0.7764; 0.7481 0.7452 0.5240", "O": "0.1489 0.1324 0.1507; 0.1013 0.1099 0.3911; 0.1504 0.1124 0.6371; 0.1163 0.1350 0.8836; 0.0887 0.3698 0.1369; 0.1431 0.3558 0.4031; 0.0926 0.3648 0.6409; 0.1591 0.3751 0.8907; 0.1306 0.6298 0.1344; 0.0978 0.6263 0.4042; 0.1459 0.6168 0.6475; 0.1033 0.6214 0.8911; 0.1060 0.8685 0.1619; 0.1626 0.8685 0.3991; 0.0906 0.8640 0.6386; 0.1550 0.8690 0.8865; 0.3940 0.1530 0.1457; 0.3534 0.1341 0.4003; 0.3992 0.1347 0.6506; 0.3569 0.1304 0.8970; 0.4194 0.3821 0.3863; 0.3387 0.3916 0.6285; 0.4126 0.3867 0.8791; 0.3978 0.6389 0.1483; 0.3679 0.6476 0.4156; 0.3979 0.6317 0.6623; 0.3532 0.6300 0.9072; 0.3337 0.9066 0.1154; 0.4159 0.8977 0.3645; 0.3412 0.8877 0.6268; 0.4144 0.8902 0.8755; 0.6379 0.1101 0.1515; 0.6083 0.1084 0.4019; 0.6478 0.1243 0.6503; 0.6024 0.1219 0.8996; 0.5724 0.3581 0.1305; 0.6688 0.3463 0.3728; 0.5923 0.3669 0.6322; 0.6625 0.3671 0.8843; 0.6401 0.6110 0.1490; 0.6071 0.6039 0.3979; 0.6472 0.6213 0.6476; 0.6049 0.6217 0.8993; 0.5792 0.8529 0.1260; 0.6618 0.8522 0.3782; 0.5924 0.8698 0.6340; 0.6769 0.8677 0.8833; 0.8771 0.1460 0.1618; 0.8565 0.1282 0.4105; 0.9016 0.1295 0.6532; 0.8466 0.1429 0.8949; 0.8297 0.3963 0.1170; 0.9076 0.3892 0.3773; 0.8426 0.3847 0.6300; 0.9147 0.4036 0.8709; 0.8893 0.6349 0.1480; 0.8528 0.6314 0.3952; 0.8986 0.6268 0.6421; 0.8527 0.6515 0.8933; 0.8325 0.8808 0.1356; 0.9115 0.8874 0.3814; 0.8398 0.8877 0.6281", "H": "0.3365 0.4020 0.0944; 0.9140 0.8995 0.8430"}}, "notes_on_the_results": {"doubts": ["In PBEsol the band with the layers changing roles settled on another way than in r²SCAN+rVV10, so its top (71.0 meV per formula unit) isn't counted as this route's barrier.", "In LDA the band with the layers changing roles settled on another way than in r²SCAN+rVV10, so its top (69.6 meV per formula unit) isn't counted as this route's barrier.", "In r²SCAN+rVV10 the band with the layers changing roles turns sharply at its highest image, which thus wasn't climbing when the band ended. So that barrier is only that image's height, and may be no saddle's."]}, "run_times": ["tighter r²SCAN+rVV10 relaxations of the phases in our DFT code, 15 runs (96 atoms): 58 to 117 s each on 8 vCPUs (AMD EPYC 9755).", "one route's r²SCAN+rVV10 relaxations and elastic bands in our DFT code, with starts and steps from PET-MAD, 4 runs (96 atoms): 625 to 1,580 s each on 8 vCPUs (AMD EPYC 9755).", "a search for paths with PET-MAD, and its r²SCAN+rVV10 saddles in our DFT code, 2 runs (96 atoms): 1,133 to 1,608 s each on 16 vCPUs (Intel Xeon 6975P-C).", "r²SCAN+rVV10 single points in our DFT code, with a search for lower electronic states and Bader charges (96 atoms): 1,785 s on 8 vCPUs (AMD EPYC 9755).", "the phases, bands and saddle relaxed again in r²SCAN, in our DFT code, with steps from PET-MAD (96 atoms): 2,123 s on 8 vCPUs (AMD EPYC 9755).", "tighter r²SCAN relaxations of the phases in our DFT code (96 atoms): 299 s on 8 vCPUs (AMD EPYC 9755).", "r²SCAN single points in our DFT code, with a search for lower electronic states (96 atoms): 1,367 s on 8 vCPUs (AMD EPYC 9755).", "the phases, bands and saddle relaxed again in PBEsol, in our DFT code, with steps from PET-MAD (96 atoms): 3,683 s on 8 vCPUs (AMD EPYC 9755).", "tighter PBEsol relaxations of the phases in our DFT code (96 atoms): 250 s on 8 vCPUs (AMD EPYC 9755).", "PBEsol single points in our DFT code, with a search for lower electronic states (96 atoms): 196 s on 8 vCPUs (AMD EPYC 9755).", "the phases, bands and saddle relaxed again in LDA, in our DFT code, with steps from PET-MAD (96 atoms): 4,999 s on 8 vCPUs (AMD EPYC 9755).", "tighter LDA relaxations of the phases in our DFT code (96 atoms): 173 s on 8 vCPUs (AMD EPYC 9755).", "LDA single points in our DFT code, with a search for lower electronic states (96 atoms): 200 s on 8 vCPUs (AMD EPYC 9755).", "HSE06 single points in our DFT code, with a search for lower electronic states, 2 runs (96 atoms): 81 to 87 s each on one H100.", "r²SCAN+rVV10 single points in our DFT code, with a search for lower electronic states and Berry phases (96 atoms): 2,367 s on 8 vCPUs (AMD EPYC 9755).", "r²SCAN single points in our DFT code, with a search for lower electronic states and Berry phases (96 atoms): 3,092 s on 8 vCPUs (AMD EPYC 9755).", "PBEsol single points in our DFT code, with a search for lower electronic states and Berry phases (96 atoms): 571 s on 8 vCPUs (AMD EPYC 9755).", "LDA single points in our DFT code, with a search for lower electronic states and Berry phases (96 atoms): 638 s on 8 vCPUs (AMD EPYC 9755).", "r²SCAN+rVV10 single points in our DFT code, with a search for lower electronic states, 3 runs (96 atoms): 191 to 371 s each on 8 vCPUs (AMD EPYC 9755)."]}